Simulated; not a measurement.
{"fragment": "F2", "formula": "F2", "face": "η₂-CuAl(001)", "about": "Part of a network of reactions for the thermal atomic layer deposition of CuAl on itself. The slab was cut from the crystal at rev-vdW-DF2's lattice (a = 12.064, b = 4.085, c = 6.914 Å), and is 11.3 Å thick, with its lowest 70% of atoms held and Al and Cu outermost. That cell is monoclinic, with β = 124.9°. In rev-vdW-DF2 it had the lowest surface energy of 43 endings of 6 low-index faces that aren't polar, each in its smallest cell, at chemical potentials midway between those of the film's equilibria with its two neighbouring solids. In rev-vdW-DF2's tests of this slab with Cl, CO and an adatom, a finer k-mesh than the energies' moved an energy of adsorption by up to 0.02 eV (1.6%), a wider cell (where the site was the same) by 0.01 eV (1.1%), and more held layers by 0.05 eV (3.6%), where the percentages are of those energies' mean size. The film is taken to be this form of the crystal, though it may grow in another, or be amorphous.", "method": "Plane-wave PAW DFT. rev-vdW-DF2 made the structures and vibrations, from starts that learned potentials proposed, and r²SCAN+rVV10, optB88-vdW and RPBE are single points on those structures. optB88-vdW is close kin to rev-vdW-DF2, so their agreement shows little, and RPBE has no dispersion, so it binds large fragments too weakly. A star marks what is adsorbed. Each fragment is alone in its cell on a clean face, where a film that grows is crowded and rough. Energies are electronic, with no zero-point energy unless they say so. The slab is Al60Cu55, with its lowest 80 atoms held, in a cell of 1.23 nm² by 27.5 Å, with a dipole correction. Its k-mesh is 2×2 shifted for structures and 3×3 shifted for energies, which are extrapolated from a Gaussian smearing of 0.2 eV. Each energy had a search for lower electronic states. rev-vdW-DF2's also tested for a magnet, and the other methods have spin only where it found one. Free molecules and solids were relaxed in rev-vdW-DF2 too, in cells and meshes of their own, and each method has one cutoff for them and the slab. Atoms count as bonded within 1.22 times the sum of their covalent radii plus 0.1 Å, and hollows of different stacking aren't told apart. Wavenumbers are with the slab held still, so by the reduced mass the stretch of a bond to one of its atoms is too low, by up to about half where that atom is much the lighter.", "search": "The learned potential PET-MAD relaxed 40 starts, which were made by docking it at random sites. Another learned potential relaxed 48 more starts. DFT relaxed 2 of the proposed structures.", "known_errors": ["Against 9 binding energies of H, O and small molecules on Ru, Rh and Ir, derived from measurements, the mean absolute error was 0.33 eV (29% of the mean size) in rev-vdW-DF2, 0.49 (43%) in r²SCAN+rVV10, 0.33 (29%) in optB88-vdW and 0.29 (25%) in RPBE. In rev-vdW-DF2, all of them were too strong. RPBE's error is mostly that of NH₃ and two alkanes, which it binds too weakly or not at all. In rev-vdW-DF2, 7 differences between them of over 0.2 eV (0.61 on average) were 25% off, and 100% had the right sign. So rev-vdW-DF2 missed our pass mark (0.2 eV and 25%, with differences under 50% off and 85% right in sign). Trends between faces are barely tested. No measured case had a halogen, a precursor or a large ligand, or was on Mo or a compound.", "A random 75 early fragments were searched again, about three times as hard and from another seed. In rev-vdW-DF2 that found a state over 0.1 eV lower (3% of a mean formation energy) in 6 of them, by at most 0.8 eV. The larger ones among them had had about 50 to 65 starts on PET-MAD, where later ones have 112."], "first_starts_that_became_something_else_on_PET-MAD": {"2 F*": 40}, "outcome": "No minimum was found in which it stays whole. In rev-vdW-DF2 the lowest of its starts relaxed to 2 F*.", "run_times": ["a search for a fragment's poses with the learned potential PET-MAD (117 atoms): 288 s on 16 vCPUs (Intel Xeon).", "relaxations with a learned potential, and not DFT (117 atoms): 10 s on one shared H100.", "rev-vdW-DF2 relaxation of a slab, 3 runs (115 to 117 atoms): 109 to 228 s each on 16 vCPUs (AMD EPYC, Intel Xeon).", "rev-vdW-DF2 single point on a slab, with a search for lower electronic states, 2 runs (115 atoms): 61 to 696 s each on 16 vCPUs (Intel Xeon).", "r²SCAN+rVV10 single point on a slab, with a search for lower electronic states (115 atoms): 171 s on 16 vCPUs (AMD EPYC).", "optB88-vdW single point on a slab, with a search for lower electronic states (115 atoms): 266 s on 16 vCPUs (Intel Xeon).", "RPBE single point on a slab, with a search for lower electronic states (115 atoms): 43 s on 16 vCPUs (AMD EPYC)."]}